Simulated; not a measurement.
{"formula": "Mg2AsN3", "space_group": "Cmc2_1", "property": "effective masses", "method": {"name": "r²SCAN without spin–orbit coupling or phonons, as the bare bands' conductivity masses, averaged over each edge's carriers at 300 K", "program": "The DFT code and BoltzTraP2 26.3.1", "known_error": "In our tests against HSE06 with spin–orbit coupling, r²SCAN's mean masses were 8% off for the electrons of 12 semiconductors and 13% off for the holes of nine, which were mostly too light."}, "notes": ["A carrier's mass is the harmonic mean over directions.", "The distance to the next band is the least at one k-point, among the states within 0.1 eV of the edge.", "Spin–orbit coupling splits a degenerate valence top, and can make the holes' density-of-states mass lighter.", "Coordinates of k are in the reciprocal axes of the conventional cell.", "The remaining notes are on the crystal's structure and ground state.", "The gap in r²SCAN is typically 20 to 30% too narrow, by our tests."], "values": {"electron_mass_mₑ": 0.3, "electron_masses_by_direction_mₑ": {"along c": 0.27, "along b": 0.31, "along a": 0.33}, "electron_density_of_states_mass_mₑ": 0.3, "effective_density_of_conduction_states_at_300_K_per_cm3": 4e+18, "conduction_bottom_at": "Γ", "distance_to_the_next_conduction_band_eV": 1.69, "hole_mass_mₑ": 1.4, "hole_masses_by_direction_mₑ": {"along c": 0.86, "along a": 1.6, "along b": 3.1}, "hole_density_of_states_mass_mₑ": 3.0, "effective_density_of_valence_states_at_300_K_per_cm3": 1.3e+20, "valence_top_at": "zone-boundary point k = (0, 0, 0.5)", "distance_to_the_next_valence_band_eV": 0.0}, "structure": {"cell": {"a": 9.93, "b": 5.746, "c": 5.035}, "sites": [["Mg", "8b", 0.1661, 0.163, 0], ["As", "4a", 0, 0.3333, 0.5007], ["N", "4a", 0, 0.3676, 0.8676], ["N", "8b", 0.1494, 0.1884, 0.414]], "relaxed_in": "r²SCAN", "starting_structure": "a calculated one, made by putting other elements into a structure from the Materials Project or the Crystallography Open Database and relaxing it with the learned potential PET-OMat"}, "ground_state": {"method": "r²SCAN", "program": "dft", "energy_above_hull_meV_per_atom": 0, "magnetic_order": "none"}, "notes_on_the_results": {"notes": ["Two bands meet at the valence top."]}, "run_times": {"this_property": ["r²SCAN single point with band energies, 2 runs (12 atoms, 72 k-points): 4 s (bands at 1 k-point) and 13 s (bands at 72 k-points) on 4 vCPUs (AMD EPYC).", "r²SCAN single point with band energies, 5 runs (12 atoms, 72 k-points): from 8 s (bands at 213 k-points) to 26 s (bands at 294 k-points) on 16 vCPUs, summing to 74 s.", "BoltzTraP2, band interpolation and Boltzmann transport (12 atoms, 3 bands, 794 irreducible k-points): 43 s on 4 vCPUs (AMD EPYC).", "Together these used 24 vCPU-minutes."]}}